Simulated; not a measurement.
{"formula": "Rb2SrCdF6", "space_group": "Fm-3m", "property": "effective masses", "method": {"name": "r²SCAN without spin–orbit coupling or phonons, as the bare bands' conductivity masses, averaged over each edge's carriers at 300 K", "program": "The DFT code and BoltzTraP2 26.3.1", "known_error": "In our tests against HSE06 with spin–orbit coupling, r²SCAN's mean masses were 8% off for the electrons of 12 semiconductors and 13% off for the holes of nine, which were mostly too light."}, "notes": ["The distance to the next band is the least at one k-point, among the states within 0.1 eV of the edge.", "The remaining notes are on the crystal's structure and ground state.", "The gap of a halide in r²SCAN is typically 25 to 35% too narrow, by our tests."], "values": {"electron_mass_mₑ": 0.53, "electron_density_of_states_mass_mₑ": 0.52, "effective_density_of_conduction_states_at_300_K_per_cm3": 9.5e+18, "conduction_bottom_at": "Γ", "distance_to_the_next_conduction_band_eV": 3.2, "hole_mass_mₑ": 1.8, "hole_density_of_states_mass_mₑ": 14, "effective_density_of_valence_states_at_300_K_per_cm3": 1.3e+21, "valence_top_at": "L", "distance_to_the_next_valence_band_eV": 0.0}, "structure": {"cell": {"a": 9.131}, "sites": [["Rb", "8c", 0.25, 0.25, 0.25], ["Sr", "4a", 0, 0, 0], ["Cd", "4b", 0.5, 0.5, 0.5], ["F", "24e", 0.2578, 0, 0]], "relaxed_in": "r²SCAN", "starting_structure": "a calculated one from the Alexandria database"}, "ground_state": {"method": "r²SCAN", "program": "dft", "energy_above_hull_meV_per_atom": 42, "magnetic_order": "none"}, "notes_on_the_results": {"notes": ["Two bands meet at the valence top, to within 5 meV."]}, "run_times": {"this_property": ["r²SCAN single point with band energies, 3 runs (10 atoms, 4×4×4 k-mesh): from 7 s (bands at 20 k-points) to 9 s (bands at 49 k-points) on 4 vCPUs (Intel Xeon), summing to 24 s.", "r²SCAN single point with band energies, 4 runs (10 atoms, 4×4×4 k-mesh): from 3 s (bands at 252 k-points) to 18 s (bands at 320 k-points) on 16 vCPUs, summing to 44 s.", "BoltzTraP2, band interpolation and Boltzmann transport (10 atoms, 3 bands, 405 irreducible k-points): 12 s on 4 vCPUs (Intel Xeon).", "Together these used 14 vCPU-minutes."]}}